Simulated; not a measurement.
{"material": "amorphous Ge₁₄Te₃₆S₂₅Se₂₅", "nominal_atomic_percent": {"Ge": 14.0, "S": 25.0, "Se": 25.0, "Te": 36.0}, "how_its_cells_were_made": "A learned potential (a NEP) cooled 6 melts of about 100 atoms (starting temperature 1200 K) at 0.7 K/ps, under 0.3 GPa, and another, PET-MAD, annealed them. VASP, in r²SCAN+rVV10 without spin, then relaxed each glass's atoms and volume at 0 K. The melts were cooled under a load, which was chosen to bring six trial glasses near their measured densities. So fast a quench leaves more disorder than a real glass has, and the composition may really crystallise or unmix.", "cell": "Number 3 of 6. One cell's values scatter about the glass's.", "atoms_in_the_cell": {"Ge": 14, "S": 25, "Se": 25, "Te": 36}, "structure": {"method": "A learned potential's quench, last relaxed in r²SCAN+rVV10 by our DFT code.", "cubic_cell_side_angstrom": 14.679, "positions_angstrom": {"Ge": [[12.68, 3.86, 9.26], [7.4, 5.38, 7.71], [12.53, 14.17, 6.03], [14.22, 12.32, 7.59], [5.01, 8.12, 7.66], [9.09, 6.18, 5.38], [11.33, 5.66, 11.89], [2.23, 14.45, 8.32], [1.23, 2.84, 9.55], [9.72, 13.22, 3.63], [14.01, 9.13, 6.39], [2.06, 8.16, 6.8], [9.42, 3.18, 9.54], [3.64, 2.09, 7.33]], "S": [[10.98, 3.3, 7.96], [13.01, 14.08, 8.24], [14.09, 12.69, 5.38], [7.45, 5.21, 2.32], [1.55, 10.17, 11.51], [4.99, 2.85, 5.8], [6.36, 9.72, 7.18], [10.52, 4.69, 4.52], [6.98, 5.42, 5.52], [7.46, 3.27, 8.46], [9.13, 8.13, 4.27], [9.4, 6.38, 7.6], [1.26, 9.86, 5.57], [12.72, 14.43, 1.28], [3.21, 3.64, 8.9], [11.06, 7.68, 12.81], [3.08, 8.73, 8.7], [4.7, 4.29, 0.12], [2.55, 5.62, 12.14], [4.44, 0.22, 8.33], [12.53, 9.26, 4.74], [12.58, 5.96, 10.05], [0.08, 7.13, 7.09], [13.41, 10.31, 8.21], [1.3, 0.67, 10.11]], "Se": [[3.51, 9.13, 2.18], [10.88, 11.41, 9.61], [12.65, 0.91, 14.08], [5.8, 6.4, 9.1], [0.01, 8.42, 11.58], [1.73, 1.02, 6.37], [0.27, 3.68, 11.57], [2.52, 10.33, 13.37], [9.12, 12.45, 10.73], [7.29, 1.56, 13.51], [14.46, 3.5, 7.79], [3.38, 0.54, 14.13], [9.73, 1.06, 10.44], [10.01, 0.71, 2.73], [10.33, 13.29, 5.95], [12.34, 4.69, 13.9], [7.51, 12.37, 3.58], [12.96, 2.37, 11.07], [1.75, 12.17, 8.42], [9.18, 4.88, 11.21], [12.89, 1.55, 4.88], [2.73, 2.46, 2.66], [10.66, 11.37, 2.41], [14.15, 12.7, 12.86], [3.9, 7.18, 5.71]], "Te": [[6.32, 5.25, 13.29], [9.84, 9.08, 9.31], [4.57, 13.45, 11.62], [5.78, 8.46, 3.03], [5.8, 9.65, 11.29], [7.26, 0.64, 11.14], [4.03, 11.71, 1.75], [8.2, 1.69, 4.28], [14.5, 7.21, 2.93], [2.91, 3.48, 13.32], [0.49, 3.61, 2.17], [3.45, 4.21, 4.48], [4.68, 0.07, 1.5], [2.63, 12.82, 3.86], [5.36, 11.79, 9.4], [12.33, 10.98, 13.24], [10.31, 9.61, 5.71], [9.18, 5.48, 0.69], [1.3, 12.33, 0.04], [6.67, 2.87, 2.36], [4.41, 11.42, 5.63], [10.83, 2.72, 14.4], [0.94, 7.03, 13.45], [5.42, 7.83, 13.71], [6.18, 11.86, 13.28], [8.98, 8.6, 11.84], [14.28, 0.65, 2.95], [7.24, 9.04, 0.74], [2.06, 6.0, 1.91], [6.14, 13.53, 5.46], [7.22, 14.17, 0.37], [10.26, 12.09, 14.65], [11.4, 5.63, 2.51], [7.76, 12.99, 8.61], [14.57, 11.03, 2.04], [13.5, 8.77, 0.84]]}}, "density": {"method": "The volume that VASP's r²SCAN+rVV10 gave after the learned potential's quench.", "known_error": "It was about 4% under the measured density in 32 chalcogenide glasses and films.", "g_per_cm3": 4.4}, "thermal_conductivity": {"method": "Calculated by the harmonic theory of Allen and Feldman, in r²SCAN+rVV10 without spin, by our plane-wave PAW DFT code. That relaxed the cell's atoms again at its volume, to 0.003 eV/Å, and found its force constants by perturbation theory, at 300 eV and Γ. They were interpolated to 4×4×4 wavevectors, with the long-ranged forces of the Born charges. A mode's diffusivity sums its couplings to the others by the heat flux, and we gave that sum's delta function a Gaussian's standard deviation of 0.38 meV, which is four spacings of the lower half of the modes. The modes have Bose–Einstein statistics, and the structure is frozen at every temperature. Anharmonicity, the long free paths of sound waves, any electrons' heat and a film's interfaces are left out.", "known_error": "It usually reads low, and it failed its check on changes. For about 35 chalcogenide glasses and films at room temperature, it gave a median of about 0.75 of the measured value, and 0.6 to 1.15 for eight in ten. Most bulk selenides read about 0.7, as did Ge₂Sb₂Te₅, the best-measured film, while one laboratory's films and two Te-rich glasses mostly read high. It followed the changes among bulk Ge–Ga–Se glasses, but among like tellurides it did worse than assuming none. Other temperatures are unchecked, and many such glasses soften or crystallise below 600 K.", "at_300_k_w_per_m_k": 0.132, "along_x_y_and_z_at_300_k_w_per_m_k": [0.135, 0.155, 0.106], "by_temperature_w_per_m_k": {"100 K": 0.122, "150 K": 0.128, "200 K": 0.13, "250 K": 0.131, "300 K": 0.132, "400 K": 0.133, "500 K": 0.133, "600 K": 0.133}}, "dielectric_response": {"method": "Perturbation theory in r²SCAN+rVV10 by our DFT code, on one shifted k-point, with the ions' part from the harmonic modes at Γ. One soft mode can dominate that part in a cell.", "known_error": "These weren't checked against measurements, and defect levels in a quenched cell's gap can inflate them. In 99 chalcogenide cells the electronic constant was a median 6% above that of a method in VASP, and the static one 9%. In this cell, the program warned that the k-points may be too few for this response.", "electronic_dielectric_constant": 8.93, "static_dielectric_constant": 18.3, "mean_born_charges_e": {"Ge": 2.73, "S": -1.51, "Se": -1.01, "Te": 0.69}}, "run_times": ["r²SCAN+rVV10 relaxation, perturbation theory with a field and Allen–Feldman sums in our DFT code (100 atoms): 1,236 s on 16 vCPUs (AMD EPYC)."]}